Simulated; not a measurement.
{"formula": "Sr3P6O6N8", "space_group": "P-3", "property": "dielectric response", "method": {"name": "r²SCAN perturbation theory, at 0 K", "program": "dft", "known_error": "In our tests against measurements, in r²SCAN, electronic permittivities of main-group and closed-shell compounds were typically 4% too high (65 crystals), and static ones under 20 were 4% off (85, mostly measured at room temperature)."}, "notes": ["The indices and the reflectance, at normal incidence, hold well below the gap and above the vibrations, and the polarisability is by Clausius and Mossotti's relation. A single permittivity is a mean over directions, and the single index and the reflectance follow from the mean electronic permittivity. The principal indices are listed lowest first, and the birefringence is their spread.", "Tensors have x along a and y in the plane of a and b, and a Born tensor is that of the atom at its site's listed position, with a row for each direction of the field. An element's sites are numbered in the structure's order.", "The listed frequencies are harmonic, at Γ and transverse, with each degenerate set given once. Stability away from Γ wasn't calculated.", "The remaining notes are on the crystal's structure and ground state.", "The gap in r²SCAN is typically 20 to 30% too narrow, by our tests."], "structure": {"cell": {"a": 7.312, "c": 6.032}, "sites": [["Sr", "1a", 0, 0, 0], ["Sr", "2d", "1/3", "2/3", 0.1158], ["P", "6g", 0.1761, 0.3982, 0.6104], ["O", "6g", 0.074, 0.3641, 0.8387], ["N", "2d", "1/3", "2/3", 0.58], ["N", "6g", 0.0276, 0.3303, 0.3942]], "relaxed_in": "r²SCAN", "starting_structure": "a measured one from the Crystallography Open Database"}, "values": {"static_permittivity": 11.9, "electronic_permittivity": 3.48, "ionic_permittivity": 8.4, "refractive_index": 1.87, "principal_refractive_indices": [1.81, 1.892, 1.892], "birefringence": 0.082, "reflectance_below_the_gap": 0.091, "electronic_polarisability_Å3_per_formula_unit": 30.2, "static_permittivity_tensor": [[12.9, 0, 0], [0, 12.9, 0], [0, 0, 9.92]], "electronic_permittivity_tensor": [[3.58, 0, 0], [0, 3.58, 0], [0, 0, 3.28]], "born_charges_e": [{"site": "Sr1", "mean": 2.68, "tensor": [[2.64, 0.15, 0], [-0.15, 2.64, 0], [0, 0, 2.77]]}, {"site": "Sr2", "mean": 2.65, "tensor": [[2.47, -0.04, 0], [0.04, 2.47, 0], [0, 0, 2.99]]}, {"site": "P", "mean": 3.66, "tensor": [[4.13, -0.19, 0.61], [-0.16, 3.8, 0.37], [-0.19, 0.12, 3.05]]}, {"site": "O", "mean": -1.84, "tensor": [[-1.58, -0.01, 0.25], [-0.12, -1.65, 0.13], [0.28, 0.11, -2.31]]}, {"site": "N1", "mean": -2.54, "tensor": [[-3.14, -0.06, 0], [0.06, -3.14, 0], [0, 0, -1.36]]}, {"site": "N2", "mean": -2.29, "tensor": [[-2.9, -0.89, -0.77], [-0.83, -2.24, -0.34], [-0.38, -0.27, -1.74]]}], "infrared_active_frequencies_cm-1": [75, 95, 125, 169, 199, 245, 246, 328, 345, 403, 445, 502, 557, 579, 642, 744, 875, 876, 1036, 1065, 1179, 1234], "permittivity_that_each_adds": [0.73, 3.85, 0.27, 1.04, 0.1, 0.02, 0.01, 0.06, 0.04, 0.24, 0.51, 0.0, 0.46, 0.01, 0.01, 0.0, 0.52, 0.05, 0.17, 0.04, 0.21, 0.04], "other_optical_frequencies_cm-1": [101, 130, 187, 191, 227, 235, 299, 326, 372, 391, 459, 467, 542, 586, 644, 765, 800, 931, 1051, 1098, 1134, 1195], "highest_polar_longitudinal_frequency_cm-1": 1273}, "ground_state": {"method": "r²SCAN", "program": "dft", "energy_above_hull_meV_per_atom": 0, "magnetic_order": "none"}, "notes_on_the_results": {"notes": ["Of the 8.40 that the ions add to the mean permittivity, 3.85 comes from the vibration at 95 cm⁻¹ (kinetic energy 63% Sr, 17% P and 12% N), 1.04 from that at 169 cm⁻¹ (63% Sr, 17% N and 13% P) and 0.73 from that at 75 cm⁻¹ (85% Sr). The polar vibrations' mean frequency, weighted by what each adds and taken over inverse squares, is 116 cm⁻¹.", "The lowest optical vibration's kinetic energy is 85% Sr, and the highest one's 84% N and 16% P.", "The structure's symmetry forbids piezoelectricity."]}, "run_times": {"this_property": ["r²SCAN DFPT Γ-point phonons, permittivity and Born charges with their ground state (23 atoms, 4×4×4 k-mesh): 5.7 min on 16 vCPUs (AMD EPYC)."]}}